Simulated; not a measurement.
{"series": "dissociative adsorption, as the crystal changes (reaction: Si₄H₁₀(g) → Si₂H₅* + Si₂H₅*; face: (001)-2×1; cover of the other sites: H; site: the two atoms of one dimer)", "what_changes": "the crystal", "about": "These values are gathered from the members' own records, and the series may have further members that aren't given here. A pair of members is compared in the methods that have both. The methods disagree on it if two put it in opposite orders, each by more than any stated margin, and it's otherwise too close to tell if one is within that margin. Signs are counted likewise. A percentage is null where the mean size is within the margin. Agreement between methods doesn't show that they're right.", "quantities": [{"quantity": "the barrier from the lowest earlier minimum on the surface to the saddle, in eV", "methods_and_checks": ["Plane-wave PAW DFT on slabs in the DFT code, with no zero-point terms. A learned potential proposed the structures, r²SCAN+rVV10 converged them, and any other method is a single point on those. This sort of step missed our check against measurements. Against 3 measured activation energies of hydrides' and HCl's sticking on Si(001) and Ge(001), with zero-point terms added and the lowest of our mechanisms for each, r²SCAN+rVV10 was off by 0.33 eV on average (98% of their mean size), and too low in each. On the same structures the error was 0.26 eV (77%) in HSE06-D3(BJ), 0.21 eV (62%) in rev-vdW-DF2, 0.19 eV (57%) in RPBE. An apparent activation energy of sticking is only a rough measure of the saddle's energy from the gas. RPBE has no dispersion term, so can put a state that dispersion binds, as it does a large adsorbed molecule, far too high. The methods' agreement is therefore also counted without it. A value “on a cluster” is a hybrid's on the slab, corrected to the named method on a cluster that is cut from it, and so isn't independent of that hybrid's."], "members": [{"member": "Ge, at the two atoms of one dimer (bare Ge and bare Ge)", "r²SCAN+rVV10": 0.35, "HSE06-D3(BJ)": 0.25, "rev-vdW-DF2": 0.38, "RPBE": 0.77, "ωB97M-V on a cluster": 0.3}, {"member": "Si, at the two atoms of one dimer (bare Si and bare Si)", "note": "Its own record lists a doubt.", "r²SCAN+rVV10": 0.58, "HSE06-D3(BJ)": 0.65, "rev-vdW-DF2": 0.57, "RPBE": 0.52, "ωB97M-V on a cluster": 0.77}], "agreement": {"margin": 0.03, "all methods but RPBE and ωB97M-V on a cluster": {"on_each_member's_sign": {"agree": 2, "disagree": 0}, "on_each_pair's_order": {"agree": 1, "disagree": 0}}, "all methods": {"on_each_member's_sign": {"agree": 2, "disagree": 0}, "on_each_pair's_order": {"agree": 0, "disagree": 1}}, "HSE06-D3(BJ) against r²SCAN+rVV10": {"on_each_member's_sign": {"agree": 2, "disagree": 0}, "on_each_pair's_order": {"agree": 1, "disagree": 0}, "mean_difference": -0.015, "mean_absolute_difference_as_percent_of_the_mean_size": 18.3, "mean_absolute_difference_in_changes_between_members_as_percent_of_their_mean_size": 73.9}, "rev-vdW-DF2 against r²SCAN+rVV10": {"on_each_member's_sign": {"agree": 2, "disagree": 0}, "on_each_pair's_order": {"agree": 1, "disagree": 0}, "mean_difference": 0.01, "mean_absolute_difference_as_percent_of_the_mean_size": 4.3, "mean_absolute_difference_in_changes_between_members_as_percent_of_their_mean_size": 17.4}, "RPBE against r²SCAN+rVV10": {"on_each_member's_sign": {"agree": 2, "disagree": 0}, "on_each_pair's_order": {"agree": 0, "disagree": 1}, "mean_difference": 0.18, "mean_absolute_difference_as_percent_of_the_mean_size": 51.6, "mean_absolute_difference_in_changes_between_members_as_percent_of_their_mean_size": 208.7}, "ωB97M-V on a cluster against r²SCAN+rVV10": {"on_each_member's_sign": {"agree": 2, "disagree": 0}, "on_each_pair's_order": {"agree": 1, "disagree": 0}, "mean_difference": 0.07, "mean_absolute_difference_as_percent_of_the_mean_size": 25.8, "mean_absolute_difference_in_changes_between_members_as_percent_of_their_mean_size": 104.3}}}, {"quantity": "the largest rise on the whole way from the reactants to the products, any desorption included, in eV", "methods_and_checks": ["Plane-wave PAW DFT on slabs in the DFT code, with no zero-point terms. A learned potential proposed the structures, r²SCAN+rVV10 converged them, and any other method is a single point on those. This sort of step missed our check against measurements. Against 3 measured activation energies of hydrides' and HCl's sticking on Si(001) and Ge(001), with zero-point terms added and the lowest of our mechanisms for each, r²SCAN+rVV10 was off by 0.33 eV on average (98% of their mean size), and too low in each. On the same structures the error was 0.26 eV (77%) in HSE06-D3(BJ), 0.21 eV (62%) in rev-vdW-DF2, 0.19 eV (57%) in RPBE. An apparent activation energy of sticking is only a rough measure of the saddle's energy from the gas. RPBE has no dispersion term, so can put a state that dispersion binds, as it does a large adsorbed molecule, far too high. The methods' agreement is therefore also counted without it. A value “on a cluster” is a hybrid's on the slab, corrected to the named method on a cluster that is cut from it, and so isn't independent of that hybrid's."], "members": [{"member": "Ge, at the two atoms of one dimer (bare Ge and bare Ge)", "r²SCAN+rVV10": 0.35, "HSE06-D3(BJ)": 0.25, "rev-vdW-DF2": 0.38, "RPBE": 1.06, "ωB97M-V on a cluster": 0.3}, {"member": "Si, at the two atoms of one dimer (bare Si and bare Si)", "note": "Its own record lists a doubt.", "r²SCAN+rVV10": 0.58, "HSE06-D3(BJ)": 0.65, "rev-vdW-DF2": 0.57, "RPBE": 0.86, "ωB97M-V on a cluster": 0.77}], "agreement": {"margin": 0.03, "all methods but RPBE and ωB97M-V on a cluster": {"on_each_member's_sign": {"agree": 2, "disagree": 0}, "on_each_pair's_order": {"agree": 1, "disagree": 0}}, "all methods": {"on_each_member's_sign": {"agree": 2, "disagree": 0}, "on_each_pair's_order": {"agree": 0, "disagree": 1}}, "HSE06-D3(BJ) against r²SCAN+rVV10": {"on_each_member's_sign": {"agree": 2, "disagree": 0}, "on_each_pair's_order": {"agree": 1, "disagree": 0}, "mean_difference": -0.015, "mean_absolute_difference_as_percent_of_the_mean_size": 18.3, "mean_absolute_difference_in_changes_between_members_as_percent_of_their_mean_size": 73.9}, "rev-vdW-DF2 against r²SCAN+rVV10": {"on_each_member's_sign": {"agree": 2, "disagree": 0}, "on_each_pair's_order": {"agree": 1, "disagree": 0}, "mean_difference": 0.01, "mean_absolute_difference_as_percent_of_the_mean_size": 4.3, "mean_absolute_difference_in_changes_between_members_as_percent_of_their_mean_size": 17.4}, "RPBE against r²SCAN+rVV10": {"on_each_member's_sign": {"agree": 2, "disagree": 0}, "on_each_pair's_order": {"agree": 0, "disagree": 1}, "mean_difference": 0.495, "mean_absolute_difference_as_percent_of_the_mean_size": 106.5, "mean_absolute_difference_in_changes_between_members_as_percent_of_their_mean_size": 187.0}, "ωB97M-V on a cluster against r²SCAN+rVV10": {"on_each_member's_sign": {"agree": 2, "disagree": 0}, "on_each_pair's_order": {"agree": 1, "disagree": 0}, "mean_difference": 0.07, "mean_absolute_difference_as_percent_of_the_mean_size": 25.8, "mean_absolute_difference_in_changes_between_members_as_percent_of_their_mean_size": 104.3}}}, {"quantity": "the saddle's energy from the gas, in eV", "methods_and_checks": ["Plane-wave PAW DFT on slabs in the DFT code, with no zero-point terms. A learned potential proposed the structures, r²SCAN+rVV10 converged them, and any other method is a single point on those. This sort of step missed our check against measurements. Against 3 measured activation energies of hydrides' and HCl's sticking on Si(001) and Ge(001), with zero-point terms added and the lowest of our mechanisms for each, r²SCAN+rVV10 was off by 0.33 eV on average (98% of their mean size), and too low in each. On the same structures the error was 0.26 eV (77%) in HSE06-D3(BJ), 0.21 eV (62%) in rev-vdW-DF2, 0.19 eV (57%) in RPBE. An apparent activation energy of sticking is only a rough measure of the saddle's energy from the gas. RPBE has no dispersion term, so can put a state that dispersion binds, as it does a large adsorbed molecule, far too high. The methods' agreement is therefore also counted without it. A value “on a cluster” is a hybrid's on the slab, corrected to the named method on a cluster that is cut from it, and so isn't independent of that hybrid's."], "members": [{"member": "Ge, at the two atoms of one dimer (bare Ge and bare Ge)", "r²SCAN+rVV10": -0.31, "HSE06-D3(BJ)": -0.67, "rev-vdW-DF2": -0.23, "RPBE": 1.06, "ωB97M-V on a cluster": -0.53}, {"member": "Si, at the two atoms of one dimer (bare Si and bare Si)", "note": "Its own record lists a doubt.", "r²SCAN+rVV10": -0.16, "HSE06-D3(BJ)": -0.45, "rev-vdW-DF2": -0.18, "RPBE": 0.86, "ωB97M-V on a cluster": -0.18}], "agreement": {"margin": 0.03, "all methods but RPBE and ωB97M-V on a cluster": {"on_each_member's_sign": {"agree": 2, "disagree": 0}, "on_each_pair's_order": {"agree": 1, "disagree": 0}}, "all methods": {"on_each_member's_sign": {"agree": 0, "disagree": 2}, "on_each_pair's_order": {"agree": 0, "disagree": 1}}, "HSE06-D3(BJ) against r²SCAN+rVV10": {"on_each_member's_sign": {"agree": 2, "disagree": 0}, "on_each_pair's_order": {"agree": 1, "disagree": 0}, "mean_difference": -0.325, "mean_absolute_difference_as_percent_of_the_mean_size": 138.3, "mean_absolute_difference_in_changes_between_members_as_percent_of_their_mean_size": 46.7}, "rev-vdW-DF2 against r²SCAN+rVV10": {"on_each_member's_sign": {"agree": 2, "disagree": 0}, "on_each_pair's_order": {"agree": 1, "disagree": 0}, "mean_difference": 0.03, "mean_absolute_difference_as_percent_of_the_mean_size": 21.3, "mean_absolute_difference_in_changes_between_members_as_percent_of_their_mean_size": 66.7}, "RPBE against r²SCAN+rVV10": {"on_each_member's_sign": {"agree": 0, "disagree": 2}, "on_each_pair's_order": {"agree": 0, "disagree": 1}, "mean_difference": 1.2, "mean_absolute_difference_as_percent_of_the_mean_size": 508.5, "mean_absolute_difference_in_changes_between_members_as_percent_of_their_mean_size": 233.3}, "ωB97M-V on a cluster against r²SCAN+rVV10": {"on_each_member's_sign": {"agree": 2, "disagree": 0}, "on_each_pair's_order": {"agree": 1, "disagree": 0}, "mean_difference": -0.12, "mean_absolute_difference_as_percent_of_the_mean_size": 51.1, "mean_absolute_difference_in_changes_between_members_as_percent_of_their_mean_size": 133.3}}}, {"quantity": "the adsorption energy, in eV", "methods_and_checks": ["Plane-wave PAW DFT on slabs in the DFT code, with no zero-point terms. A learned potential proposed the structures, r²SCAN+rVV10 converged them, and any other method is a single point on those. This sort of step missed our check against measurements. Against 3 measured activation energies of hydrides' and HCl's sticking on Si(001) and Ge(001), with zero-point terms added and the lowest of our mechanisms for each, r²SCAN+rVV10 was off by 0.33 eV on average (98% of their mean size), and too low in each. On the same structures the error was 0.26 eV (77%) in HSE06-D3(BJ), 0.21 eV (62%) in rev-vdW-DF2, 0.19 eV (57%) in RPBE. An apparent activation energy of sticking is only a rough measure of the saddle's energy from the gas. RPBE has no dispersion term, so can put a state that dispersion binds, as it does a large adsorbed molecule, far too high. The methods' agreement is therefore also counted without it. A value “on a cluster” is a hybrid's on the slab, corrected to the named method on a cluster that is cut from it, and so isn't independent of that hybrid's."], "members": [{"member": "Ge, at the two atoms of one dimer (bare Ge and bare Ge)", "r²SCAN+rVV10": -0.66, "HSE06-D3(BJ)": -0.92, "rev-vdW-DF2": -0.61, "RPBE": 0.29, "ωB97M-V on a cluster": -0.84}, {"member": "Si, at the two atoms of one dimer (bare Si and bare Si)", "note": "Its own record lists a doubt.", "r²SCAN+rVV10": -0.74, "HSE06-D3(BJ)": -1.1, "rev-vdW-DF2": -0.75, "RPBE": 0.33, "ωB97M-V on a cluster": -0.95}], "agreement": {"margin": 0.03, "all methods but RPBE and ωB97M-V on a cluster": {"on_each_member's_sign": {"agree": 2, "disagree": 0}, "on_each_pair's_order": {"agree": 1, "disagree": 0}}, "all methods": {"on_each_member's_sign": {"agree": 0, "disagree": 2}, "on_each_pair's_order": {"agree": 0, "disagree": 1}}, "HSE06-D3(BJ) against r²SCAN+rVV10": {"on_each_member's_sign": {"agree": 2, "disagree": 0}, "on_each_pair's_order": {"agree": 1, "disagree": 0}, "mean_difference": -0.31, "mean_absolute_difference_as_percent_of_the_mean_size": 44.3, "mean_absolute_difference_in_changes_between_members_as_percent_of_their_mean_size": 125.0}, "rev-vdW-DF2 against r²SCAN+rVV10": {"on_each_member's_sign": {"agree": 2, "disagree": 0}, "on_each_pair's_order": {"agree": 1, "disagree": 0}, "mean_difference": 0.02, "mean_absolute_difference_as_percent_of_the_mean_size": 4.3, "mean_absolute_difference_in_changes_between_members_as_percent_of_their_mean_size": 75.0}, "RPBE against r²SCAN+rVV10": {"on_each_member's_sign": {"agree": 0, "disagree": 2}, "on_each_pair's_order": {"agree": 0, "disagree": 1}, "mean_difference": 1.01, "mean_absolute_difference_as_percent_of_the_mean_size": 144.3, "mean_absolute_difference_in_changes_between_members_as_percent_of_their_mean_size": 150.0}, "ωB97M-V on a cluster against r²SCAN+rVV10": {"on_each_member's_sign": {"agree": 2, "disagree": 0}, "on_each_pair's_order": {"agree": 1, "disagree": 0}, "mean_difference": -0.195, "mean_absolute_difference_as_percent_of_the_mean_size": 27.9, "mean_absolute_difference_in_changes_between_members_as_percent_of_their_mean_size": 37.5}}}, {"quantity": "the reaction energy, in eV", "methods_and_checks": ["Plane-wave PAW DFT on slabs in the DFT code, with no zero-point terms. A learned potential proposed the structures, r²SCAN+rVV10 converged them, and any other method is a single point on those. This sort of step missed our check against measurements. Against 3 measured activation energies of hydrides' and HCl's sticking on Si(001) and Ge(001), with zero-point terms added and the lowest of our mechanisms for each, r²SCAN+rVV10 was off by 0.33 eV on average (98% of their mean size), and too low in each. On the same structures the error was 0.26 eV (77%) in HSE06-D3(BJ), 0.21 eV (62%) in rev-vdW-DF2, 0.19 eV (57%) in RPBE. An apparent activation energy of sticking is only a rough measure of the saddle's energy from the gas. RPBE has no dispersion term, so can put a state that dispersion binds, as it does a large adsorbed molecule, far too high. The methods' agreement is therefore also counted without it. A value “on a cluster” is a hybrid's on the slab, corrected to the named method on a cluster that is cut from it, and so isn't independent of that hybrid's."], "members": [{"member": "Ge, at the two atoms of one dimer (bare Ge and bare Ge)", "r²SCAN+rVV10": -2.34, "HSE06-D3(BJ)": -2.66, "rev-vdW-DF2": -1.96, "RPBE": -0.91, "ωB97M-V on a cluster": -2.61}, {"member": "Si, at the two atoms of one dimer (bare Si and bare Si)", "note": "Its own record lists a doubt.", "r²SCAN+rVV10": -2.87, "HSE06-D3(BJ)": -3.2, "rev-vdW-DF2": -2.7, "RPBE": -1.56}], "agreement": {"margin": 0.03, "all methods but RPBE and ωB97M-V on a cluster": {"on_each_member's_sign": {"agree": 2, "disagree": 0}, "on_each_pair's_order": {"agree": 1, "disagree": 0}}, "all methods": {"on_each_member's_sign": {"agree": 2, "disagree": 0}, "on_each_pair's_order": {"agree": 1, "disagree": 0}}, "HSE06-D3(BJ) against r²SCAN+rVV10": {"on_each_member's_sign": {"agree": 2, "disagree": 0}, "on_each_pair's_order": {"agree": 1, "disagree": 0}, "mean_difference": -0.325, "mean_absolute_difference_as_percent_of_the_mean_size": 12.5, "mean_absolute_difference_in_changes_between_members_as_percent_of_their_mean_size": 1.9}, "rev-vdW-DF2 against r²SCAN+rVV10": {"on_each_member's_sign": {"agree": 2, "disagree": 0}, "on_each_pair's_order": {"agree": 1, "disagree": 0}, "mean_difference": 0.275, "mean_absolute_difference_as_percent_of_the_mean_size": 10.6, "mean_absolute_difference_in_changes_between_members_as_percent_of_their_mean_size": 39.6}, "RPBE against r²SCAN+rVV10": {"on_each_member's_sign": {"agree": 2, "disagree": 0}, "on_each_pair's_order": {"agree": 1, "disagree": 0}, "mean_difference": 1.37, "mean_absolute_difference_as_percent_of_the_mean_size": 52.6, "mean_absolute_difference_in_changes_between_members_as_percent_of_their_mean_size": 22.6}}}]}